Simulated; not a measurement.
{"formula": "InAl3P4", "space_group": "P-43m", "property": "surface energy and band edges", "of": {"face": "(1 1 0)", "terminations": ["InAlP2, with P at 1.89 Å beneath it as cut", "P, with 2 Al at 0.09 Å beneath it as cut"]}, "method": {"name": "r²SCAN on a slab, with HSE06 for the band edges that are marked so", "program": "dft", "known_error": "In our tests on ten faces, ionisation energies were on average 0.4 eV off in HSE06 and 0.8 in r²SCAN, and up to 1.1 and 1.7 too low (MgO), and seven faces' affinities 0.3 and 0.4 eV off on average, and up to 0.9 and 1.2; the surface energy is untested."}, "notes": ["The band edges are the crystal's own, and leave out the face's states in the gap, which either side may hold.", "The cut breaks 6.8 Al–P (2.38 Å) and 2.3 In–P (2.52 Å) bonds per nm², for the two new faces together.", "The slab's two sides differ, so its energy and stress are their means, and any pair of numbers is in the order of the terminations.", "The slab is bare and stoichiometric. A learned potential (PET-OMat) chose its cut and starting positions, from which r²SCAN relaxed it, with its middle held. A reconstruction may have been missed.", "The remaining notes are on the crystal's structure and ground state.", "The gap in r²SCAN is typically 20 to 30% too narrow, by our tests."], "values": {"mean_surface_energy_J_per_m2": 0.94, "ionisation_energy_eV": [5.77, 5.89], "electron_affinity_eV": [3.71, 3.84], "ionisation_energy_hse06_eV": [6.0, 6.13], "electron_affinity_hse06_eV": [3.59, 3.73], "empty_surface_states_below_conduction_bottom_eV": 0.47, "mean_tensile_surface_stress_averaged_over_directions_N_per_m": 0.6, "outer_atoms_move_out_from_slab_middle_A": [{"In": -0.37, "P": 0.15, "Al": -0.48}, {"P": 0.2}]}, "structure": {"cell": {"a": 5.58}, "sites": [["In", "1a", 0, 0, 0], ["Al", "3c", 0, 0.5, 0.5], ["P", "4e", 0.261, 0.261, 0.261]], "relaxed_in": "r²SCAN", "starting_structure": "an ordered model of a disordered alloy, made by putting other elements into a structure from the Materials Project or the Crystallography Open Database and relaxing it with the learned potential PET-OMat", "slab": {"atoms": 40, "thickness_A": 19.7, "surface_cell": {"a": 5.58, "b": 7.89, "gamma": 90.0}}}, "ground_state": {"method": "r²SCAN", "program": "dft", "energy_above_hull_meV_per_atom": 12, "magnetic_order": "none"}, "run_times": {"this_property": ["The learned potential PET-OMat, first guess at the structure, which DFT may not use (8 atoms): 8 s on 4 vCPUs (Intel Xeon).", "The learned potential PET-OMat, screening and relaxations of candidate slabs, 3 runs (at most 128 atoms): from 55 s (1 face) to 3.7 min (9 faces) on 16 vCPUs, summing to 5.7 min.", "r²SCAN single point, 10 runs (cell with vacuum): from 12 s (40 atoms, 12 k-points) to 2.6 min (64 atoms, 50 k-points) on 16 vCPUs (AMD EPYC), summing to 5.9 min.", "r²SCAN single point, 13 runs: from 5 s (8 atoms, 80 k-points) to 53 s (8 atoms, 1,300 k-points) on 4 vCPUs (AMD EPYC), summing to 4.5 min.", "r²SCAN relaxation in a fixed cell, 8 runs (cell with vacuum): from 12 s (24 atoms, 9 k-points, 6 steps) to 75 s (48 atoms, 6 k-points, 20 steps) on 16 vCPUs (AMD EPYC), summing to 3.8 min.", "r²SCAN single point with band energies, 4 runs (cell with vacuum): from 22 s (32 atoms, 16 k-points, bands at 24 k-points) to 69 s (64 atoms, 8 k-points, bands at 22 k-points) on 16 vCPUs (AMD EPYC), summing to 3.1 min.", "r²SCAN single point with band energies (8 atoms, 54 k-points, bands at 1 k-point): 6 s on 4 vCPUs (AMD EPYC).", "HSE06 single point (8 atoms, 54 k-points): 7 s on 16 vCPUs (AMD EPYC).", "HSE06 single point, 4 runs (cell with vacuum): from 99 s (24 atoms, 6 k-points) to 9.0 min (48 atoms, 6 k-points) on 16 vCPUs (AMD EPYC), summing to 15 min.", "Together these used 9.2 vCPU-hours.", "These runs were for 4 cuts of its faces together."]}}